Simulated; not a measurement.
{"formula": "LiPaSnSe4", "space_group": "Imma", "property": "relaxed structure and formation energy", "method": {"name": "r²SCAN+rVV10", "program": "dft", "known_error": "On compounds of Pa to Cm in our tests, with or without rVV10, it missed over 50 measured formation enthalpies by 0.07 to 0.08 eV per atom and 147 volumes by 2.2% on average. Its competing phases and elements may have used any of our builds. Put on one zero, their energies agreed within 0.13 meV per atom in nine of ten, but about one magnetic run in fifty ended in another state."}, "notes": ["A learned potential took the relaxation's first steps, and DFT finished it. No distortion of lower symmetry was looked for, except any that an order of spins or orbitals brings, so the crystal may be unstable against one.", "The values with spin–orbit coupling rest on a further run, with no atom moved. All the others leave it out. With Pa to Cm we haven't tested the coupling's effect on the formation energy against measurement, and it can differ much between functionals and between programs.", "The hull is built from a list of measured and predicted phases of these elements, in the same method. Most of those were relaxed by a learned potential and then loosely by DFT, which in a few left the potential's cell as it was.", "In our tests the cohesive energies of Th to Cm missed by up to 1 eV per atom.", "A label such as Se1 counts that element's sites, in the structure's order.", "Our list of phases has no other structure of this formula, so none was compared.", "Few compounds of Pa have been made, so a missing competing phase is likelier than usual.", "Protactinium has no stable isotope, so this crystal is radioactive.", "With spin–orbit coupling a gap in r²SCAN+rVV10 is usually too narrow, so it needn't be nearer the real one than the gap without."], "caution": "Some of these results are doubtful; see the notes after them.", "values": {"formation_energy_eV_per_atom": -1.166, "energy_above_hull_meV_per_atom": 42, "cohesive_energy_eV_per_atom": 4.42, "band_gap_eV": 0.62, "gap_is_direct": false, "least_direct_gap_eV": 0.64, "density_g_per_cm3": 5.52, "volume_Å3_per_atom": 28.88, "magnetic_order": "none", "formation_energy_with_spin_orbit_eV_per_atom": -1.174, "band_gap_with_spin_orbit_eV": 0.43, "least_direct_gap_with_spin_orbit_eV": 0.44, "dimensions_of_bonding": 3, "is_polar": false, "nearest_neighbours_Å": {"Li–Se": 2.63, "Pa–Se": 2.71, "Sn–Se": 2.94}, "neighbours": {"Li": "4 Se (2 at 2.63 and 2 at 2.73 Å) [LiSe₄ tetrahedron, angles 102 to 113°]", "Pa": "6 Se (2 at 2.71 and 4 at 2.83 Å) [PaSe₆ octahedron, angles 85 to 95°]", "Sn": "6 Se (4 at 2.94 and 2 at 2.95 Å) [SnSe₆ octahedron, angles 83 to 97°]", "Se1": "1 Li at 2.63 Å, 1 Pa at 2.71 Å and 2 Sn at 2.94 Å", "Se2": "1 Li at 2.73 Å, 2 Pa at 2.83 Å and 1 Sn at 2.95 Å"}, "lowest_mixture_of_other_formulas": [{"formula": "Li3PaSe4", "space_group": "P2/c", "share_of_atoms": 0.381, "formation_energy_eV_per_atom": -1.506, "structure_is_from": "Alexandria"}, {"formula": "Pa2Se5", "space_group": "C2/c", "share_of_atoms": 0.333, "formation_energy_eV_per_atom": -1.496, "structure_is_from": "Alexandria"}, {"formula": "SnSe", "space_group": "Pnma", "share_of_atoms": 0.286, "formation_energy_eV_per_atom": -0.478, "structure_is_from": "the Materials Project"}], "energy_above_that_mixture_meV_per_atom": 42}, "structure": {"cell": {"a": 8.05, "b": 8.35, "c": 12.029}, "sites": [["Li", "4e", 0, 0.25, 0.6382], ["Pa", "4a", 0, 0, 0], ["Sn", "4c", 0.25, 0.25, 0.25], ["Se", "8h", 0, 0.0042, 0.7748], ["Se", "8i", 0.2367, 0.25, 0.0046]], "relaxed_in": "r²SCAN+rVV10", "before_relaxation": {"source": "a calculated one from the Alexandria database", "space_group": "Imma", "cell": {"a": 8.239, "b": 8.437, "c": 12.096}, "sites": [["Li", "4e", 0, 0.25, 0.6384], ["Pa", "4a", 0, 0, 0], ["Sn", "4c", 0.25, 0.25, 0.25], ["Se", "8h", 0, 0.0027, 0.775], ["Se", "8i", 0.2311, 0.25, 0.0028]]}}, "notes_on_the_results": {"notes": ["With a gap as narrow as this crystal's, r²SCAN+rVV10 can put the wrong valley lowest, as it does in Ge.", "Through its 4 Se, Li shares corners with 6 Pa and 6 Sn. Through its 6 Se, Pa shares edges with 2 Pa and 4 Sn, and corners with 6 Li. Through its 6 Se, Sn shares edges with 4 Pa and 2 Sn, and corners with 6 Li.", "The formation energy is relative to bcc Li, tetragonal Pa, grey Sn and trigonal Se.", "No moments survive from a start with parallel spins.", "The band gap is indirect, from a point near k = (0.33, 0, 0.71) to Γ. The least direct gap lies at the zone-boundary point k = (0, 0, 1). Here k is in the reciprocal axes of the conventional cell.", "Spin–orbit coupling changes the gap by at most a third, and on average narrows the direct gaps by under a third of the least one, so the bands are taken not to be inverted by it.", "At its size, the gap in r²SCAN+rVV10 is typically 20 to 40% too narrow, by our tests, and can be under half the real one."]}, "run_times": {"relaxation_and_ground_state": ["The learned potential PET-MAD, first guess at the structure, which DFT may not use (14 atoms): 8 s on 4 vCPUs (AMD EPYC).", "r²SCAN+rVV10 single point, 2 runs (14 atoms, 3×3×3 k-mesh): 12 s and 20 s (spin-polarised) on 4 vCPUs (Intel Xeon).", "r²SCAN+rVV10 single point, 2 runs (14 atoms): 6 s (5×5×5 k-mesh) and 9 s (128 k-points) on 16 vCPUs.", "r²SCAN+rVV10 relaxation (14 atoms, 48 k-points, 7 steps): 8 s on 16 vCPUs (AMD EPYC).", "r²SCAN+rVV10 single point with band energies, 3 runs (14 atoms, 72 k-points): from 5 s (bands at 10 k-points) to 14 s (bands at 76 k-points) on 16 vCPUs, summing to 31 s.", "r²SCAN+rVV10+SOC single point with band energies, 2 runs (14 atoms, 3×3×3 k-mesh): 8 s (with a search for the band edges over many further k-points) and 15 s (bands at 11 k-points) on 16 vCPUs.", "Together these used 23 vCPU-minutes."]}}